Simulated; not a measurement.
{"formula": "Sc3InB4", "space_group": "Pmmm", "property": "orbital make-up of the electronic states", "method": {"name": "r²SCAN, with Löwdin's projections of the states", "program": "our DFT code", "known_error": "In our tests on 61 crystals, our DFT code and VASP agreed within 0.05 eV on a centre and 1 point on a share nine times in ten, but another choice of orbitals often changes a share by 10 to 60% of itself, and typically moves a centre by 0.1 eV, or by 0.3 for an early metal's d and 0.7 for a metal's p."}, "notes": ["Our DFT code projects the states on free atoms' orbitals, made orthogonal by Löwdin's method, and our own script averages over energy, so counts and shares are approximate.", "A shell's centre is the mean energy of the middle 80% of its filled states, over all its element's atoms, and its marks are the means around their 10% and 90% points. Its count includes its share of the bonds, so a formally empty shell has one too.", "Energies are from the Fermi level, and states are counted down to −17 eV. A shell may have gaps between its marks, so its centre is a mean and needn't be a level. Weight in a distant band can pull a mark far out, and the centre too.", "Densities of states are of both spins, and are converged to about 5%, except beside narrow peaks and in dips. Those at the Fermi level are averaged over about 0.1 eV, so beside a steep edge they take in its tail.", "The rest of the states lies in shells that aren't named, such as most elements' outer s, or in no orbital, as between the atoms. Most metals' empty p shells aren't projected on, so their neighbours' counts and shares take in part of that weight.", "The d shell of Sc is wide enough to take in part of the neighbours' states, so its weight in the filled states and at the Fermi level can be too high.", "These states are calculated without spin–orbit coupling, which would split In 5p."], "values": {"filled_shells": {"Sc 3d": {"electrons_per_atom": 1.9, "centre_eV": -2.29, "lower_mark_eV": -7.1, "upper_mark_eV": -0.3}, "In 5s": {"electrons_per_atom": 1.1, "centre_eV": -6.29, "lower_mark_eV": -8.3, "upper_mark_eV": -3.5}, "In 5p": {"electrons_per_atom": 2.3, "centre_eV": -2.82, "lower_mark_eV": -6.9, "upper_mark_eV": -0.9}, "B 2p": {"electrons_per_atom": 2.6, "centre_eV": -3.63, "lower_mark_eV": -8.0, "upper_mark_eV": -1.2}}, "states_at_the_fermi_level_per_eV_per_atom": 0.36, "mean_states_per_eV_per_atom_in_ranges_from_the_fermi_level": {"−1.5 to 0 eV": 0.37, "−0.3 to 0 eV": 0.35, "0 to 0.3 eV": 0.34, "0 to 1.5 eV": 0.28}, "shares_at_the_fermi_level_percent": {"Sc 3d": 71, "B 2p": 17, "In 5p": 6, "In 5s": 1, "the rest": 5}, "states_at_the_fermi_level_per_eV_per_atom_of_its_element": {"Sc 3d": 0.68, "In 5s": 0.019, "In 5p": 0.18, "B 2p": 0.13}}, "structure": {"cell": {"a": 3.17, "b": 3.57, "c": 9.108}, "sites": [["Sc", "1a", 0, 0, 0], ["Sc", "2s", 0.5, 0, 0.2936], ["In", "1g", 0, 0.5, 0.5], ["B", "2r", 0, 0.5, 0.1915], ["B", "2t", 0.5, 0.5, 0.1005]], "relaxed_in": "r²SCAN", "starting_structure": "a calculated one from the Open Quantum Materials Database"}, "ground_state": {"method": "r²SCAN", "program": "our DFT code", "energy_above_hull_meV_per_atom": 80, "magnetic_order": "none"}, "notes_on_the_results": {"notes": ["Within 1.5 eV of the Fermi level the density of states, per eV and atom and averaged over about 0.1 eV, is highest (0.49) at the upper end of that range. Within 1.5 eV of the Fermi level it is lowest (0.20) at +1.00 eV."]}, "run_times": {"this_property": ["Our DFT code, r²SCAN single point with density of states (8 atoms, 440 k-points, 3,024-point k-mesh for the density of states): 23 s on 16 vCPUs (Intel Xeon)."]}}